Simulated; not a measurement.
{"series": "Ions by the loss of H from BHFₙ, in the gas", "what_changes": "the number of F ligands, n", "about": "These values are gathered from the members' own records, and the series may have further members that aren't given here. A pair of members is compared in the methods that have both. The methods disagree on it if two put it in opposite orders, each by more than any stated margin, and it's otherwise too close to tell if one is within that margin. Signs are counted likewise. A percentage is null where the mean size is within the margin. Agreement between methods doesn't show that they're right.", "quantities": [{"quantity": "the threshold at 0 K of dissociative attachment, with the electron on what is lost, in eV", "methods_and_checks": ["A threshold is the least energy that an electron has to bring for the parts at rest, with no barrier or resonance calculated, and a negative one means that the step gives out energy. Single points in PySCF, in a triple-zeta basis with diffuse functions (quadruple zeta for CCSD(T)), on ωB97X-D3(BJ) structures, with a shared spin–orbit shift and, unless the value is vertical, zero-point energy. A member may never have been made. Each ion has the lowest form that any start reached. Other isomers weren't searched for, and may lie lower. Thresholds of attachment aren't checked against measurements."], "members": [{"member": "e⁻ + BH → B + H⁻", "ωB97M-V": 2.78, "PBE0-D3(BJ)": 2.76, "r²SCAN-D4": 2.61, "B2GP-PLYP-D3(BJ)": 2.89, "CCSD(T)": 2.78}, {"member": "e⁻ + BHF → BF + H⁻", "ωB97M-V": 1.18, "PBE0-D3(BJ)": 1.65, "r²SCAN-D4": 1.69, "B2GP-PLYP-D3(BJ)": 1.61, "CCSD(T)": 1.23}, {"member": "e⁻ + BHF2 → BF2 + H⁻", "ωB97M-V": 3.9, "PBE0-D3(BJ)": 3.85, "r²SCAN-D4": 3.71, "B2GP-PLYP-D3(BJ)": 4.04, "CCSD(T)": 3.92}], "agreement": {"margin": 0.05, "all methods": {"on_each_member's_sign": {"agree": 3, "disagree": 0}, "on_each_pair's_order": {"agree": 3, "disagree": 0}}, "PBE0-D3(BJ) against ωB97M-V": {"on_each_member's_sign": {"agree": 3, "disagree": 0}, "on_each_pair's_order": {"agree": 3, "disagree": 0}, "mean_difference": 0.133, "mean_absolute_difference_as_percent_of_the_mean_size": 6.9, "mean_absolute_difference_in_changes_between_members_as_percent_of_their_mean_size": 19.1}, "r²SCAN-D4 against ωB97M-V": {"on_each_member's_sign": {"agree": 3, "disagree": 0}, "on_each_pair's_order": {"agree": 3, "disagree": 0}, "mean_difference": 0.05, "mean_absolute_difference_as_percent_of_the_mean_size": 11.1, "mean_absolute_difference_in_changes_between_members_as_percent_of_their_mean_size": 25.7}, "B2GP-PLYP-D3(BJ) against ωB97M-V": {"on_each_member's_sign": {"agree": 3, "disagree": 0}, "on_each_pair's_order": {"agree": 3, "disagree": 0}, "mean_difference": 0.227, "mean_absolute_difference_as_percent_of_the_mean_size": 8.7, "mean_absolute_difference_in_changes_between_members_as_percent_of_their_mean_size": 11.8}, "CCSD(T) against ωB97M-V": {"on_each_member's_sign": {"agree": 3, "disagree": 0}, "on_each_pair's_order": {"agree": 3, "disagree": 0}, "mean_difference": 0.0233, "mean_absolute_difference_as_percent_of_the_mean_size": 0.9, "mean_absolute_difference_in_changes_between_members_as_percent_of_their_mean_size": 1.8}}}, {"quantity": "the threshold at 0 K of dissociative ionisation, in eV", "methods_and_checks": ["A threshold is the least energy that an electron has to bring for the parts at rest, with no barrier or resonance calculated, and a negative one means that the step gives out energy. Single points in PySCF, in a triple-zeta basis with diffuse functions (quadruple zeta for CCSD(T)), on ωB97X-D3(BJ) structures, with a shared spin–orbit shift and, unless the value is vertical, zero-point energy. A member may never have been made. Each ion has the lowest form that any start reached. Other isomers weren't searched for, and may lie lower. The check that follows covers only the members that are marked as within it. On 16 measured thresholds of dissociative ionisation (of halomethanes, three hydrides and three carbonyls), ωB97M-V is off by a mean of 0.25 eV (2.1%), which passes the limit of 3% that was set beforehand, as do its trends."], "members": [{"member": "e⁻ + BH → B⁺ + H + 2 e⁻", "ωB97M-V": 11.79, "PBE0-D3(BJ)": 11.99, "r²SCAN-D4": 12.05, "B2GP-PLYP-D3(BJ)": 11.86, "CCSD(T)": 11.73}, {"member": "e⁻ + BHF → BF⁺ + H + 2 e⁻", "ωB97M-V": 13.03, "PBE0-D3(BJ)": 13.08, "r²SCAN-D4": 13.06, "B2GP-PLYP-D3(BJ)": 13.0, "CCSD(T)": 13.06}], "agreement": {"margin": 0.05, "all methods": {"on_each_member's_sign": {"agree": 2, "disagree": 0}, "on_each_pair's_order": {"agree": 1, "disagree": 0}}, "PBE0-D3(BJ) against ωB97M-V": {"on_each_member's_sign": {"agree": 2, "disagree": 0}, "on_each_pair's_order": {"agree": 1, "disagree": 0}, "mean_difference": 0.125, "mean_absolute_difference_as_percent_of_the_mean_size": 1.0, "mean_absolute_difference_in_changes_between_members_as_percent_of_their_mean_size": 12.1}, "r²SCAN-D4 against ωB97M-V": {"on_each_member's_sign": {"agree": 2, "disagree": 0}, "on_each_pair's_order": {"agree": 1, "disagree": 0}, "mean_difference": 0.145, "mean_absolute_difference_as_percent_of_the_mean_size": 1.2, "mean_absolute_difference_in_changes_between_members_as_percent_of_their_mean_size": 18.5}, "B2GP-PLYP-D3(BJ) against ωB97M-V": {"on_each_member's_sign": {"agree": 2, "disagree": 0}, "on_each_pair's_order": {"agree": 1, "disagree": 0}, "mean_difference": 0.02, "mean_absolute_difference_as_percent_of_the_mean_size": 0.4, "mean_absolute_difference_in_changes_between_members_as_percent_of_their_mean_size": 8.1}, "CCSD(T) against ωB97M-V": {"on_each_member's_sign": {"agree": 2, "disagree": 0}, "on_each_pair's_order": {"agree": 1, "disagree": 0}, "mean_difference": -0.015, "mean_absolute_difference_as_percent_of_the_mean_size": 0.4, "mean_absolute_difference_in_changes_between_members_as_percent_of_their_mean_size": 7.3}}}]}